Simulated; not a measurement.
{"formula": "MnNiSb2", "space_group": "P-3m1", "property": "optical response and colour of a metal", "method": {"name": "r²SCAN", "program": "dft", "known_error": "In our tests on 21 metals, its reflectance near 633 nm missed the measured one by 4 percentage points in the median, but by 19 to 28 in copper, TiN and AuAl₂, and in an earlier test by 38 in VN."}, "notes": ["The spectrum is that of independent particles, without local fields or spin–orbit coupling. The free electrons' damping isn't calculated, but taken as 0.1 eV. The transitions between bands are smeared by 0.1 eV, and their lifetimes, which would smooth peaks and dips, are left out.", "A reflectance is a flat surface's at normal incidence, and the colour is that of its mirror reflection in daylight. They and ε are means over polarisations. The film is free-standing and has that mean ε, and the sunlight is AM1.5G. The sphere is far smaller than the wavelength, and a value for a range is a mean over photon energy.", "These are the figures of the magnetic order that is given, and can change much with that order. The plasma energy and colour can be far off if the moments are false.", "The lowest plasmon is taken as the first energy at which ε₁ rises through zero with an ε₂ under 2, or under 5 if that zero is sharp. The strongest peak of energy loss can lie far higher. Over 8 eV ε₁ often grazes zero, so the plasmon can be many eV wide, and another zero could have counted. Its energy hasn't been tested against measurement.", "The remaining notes are on the crystal's structure and ground state.", "r²SCAN can give a metal moments that are too large, or that the real one lacks, and can choose the wrong order."], "values": {"unscreened_plasma_energy_of_free_electrons_eV": 4.45, "least_unscreened_plasma_energy_over_polarisations_eV": 3.93, "polarisation_of_plasmon_and_onset": "across c", "lowest_plasmon_eV": 16.28, "interband_onset_eV": null, "reflectance_percent": {"450 nm": 50, "550 nm": 57, "633 nm": 62, "650 nm": 62}, "permittivity_at_633_nm": {"ε1": -7.3, "ε2": 22}, "interband_ε2": {"0.5 eV": 95, "0.75 eV": 51, "1 eV": 34, "1.25 eV": 27, "1.5 eV": 27, "2 eV": 20, "3 eV": 13, "5 eV": 8.5}, "plasmonic_quality_−ε1/ε2_at_633_nm": 0.34, "colour_CIELAB": {"L*": 81, "a*": 0, "b*": 7, "C*": 7}, "sunlight_absorbed_by_an_opaque_piece_percent": 37, "daylight_through_a_10_nm_film_percent": 24, "width_of_hyperbolic_range_eV": 0.0, "absorption_of_a_small_sphere_in_water_um2_per_um3": {"400 to 700 nm": 17, "700 to 1350 nm": 4.9}, "mean_interband_ε2_from_800_to_2500_nm": 42}, "structure": {"cell": {"a": 4.053, "c": 5.421}, "sites": [["Mn", "1a", 0, 0, 0], ["Ni", "1b", 0, 0, 0.5], ["Sb", "2d", "1/3", "2/3", 0.2776]], "relaxed_in": "r²SCAN", "starting_structure": "a calculated one from the Materials Project"}, "ground_state": {"method": "r²SCAN", "program": "dft", "energy_above_hull_meV_per_atom": 74, "magnetic_order": "antiferromagnetic"}, "notes_on_the_results": {"notes": ["The free electrons' plasma energy is 4.45 eV (4.7 across c and 3.9 along c). The plasmon is given for light polarised across c, where the crystal conducts best. With the transitions between bands, the lowest plasmon lies at 16.28 eV, where that polarisation's ε₁ rises through zero and ε₂, with the free electrons' part, is 0.54.", "For light polarised across c, the ε₂ of the transitions between bands is already over 1 at 0.3 eV, the lowest energy that is looked at, so no onset is given. A clear window, in which it stays under 1 just above the plasmon, is looked for only where the plasmon lies under 5 eV.", "The absorption of a small sphere of it in water has no strong, clear peak between 0.5 and 5 eV, but rises to 63 μm² per μm³ by 5 eV. The sphere's plasmon needs ε₁ near −3.5 and a small ε₂."]}, "run_times": {"this_property": ["r²SCAN single point with independent-particle optics (8 atoms, 576 k-points, 130 bands, k·p interpolation between the k-points, spin-polarised): 3.6 min on 4 vCPUs (Intel Xeon)."]}}